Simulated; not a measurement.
{"formula": "ZnGeAs2", "space_group": "I-42d", "property": "Seebeck coefficient against doping and temperature", "of": {"carriers": "holes"}, "method": {"name": "Boltzmann equation at a constant relaxation time, on r²SCAN's bands with spin–orbit coupling", "program": "The DFT code and BoltzTraP2 26.3.1", "known_error": "In our tests on 18 doped crystals with gaps under 1 eV in r²SCAN, it missed 76 measured coefficients by 24 μV/K in the median, and nine in ten by under 100."}, "notes": ["BoltzTraP2 interpolated the bands from 182 k-points that symmetry leaves distinct, and misses further points near the edges by about 2 meV.", "The undoped values hang on the gap, and the coefficient above all on the assumption that electrons and holes have the same relaxation time. At 300 and 600 K they hold only for a perfect crystal, since a real one's defects can outnumber so few carriers. At 300 K the coefficient can be tens of μV/K off, since the sums count no state over 18 kT from the Fermi level.", "Each mass is that of one parabolic band with as many holes and the same conductivity or Seebeck coefficient. Those are of the holes alone, and count the undoped crystal's own among them.", "The values without an axis are for grains of all orientations side by side.", "While one sign of carrier conducts, the coefficient depends on how the relaxation time changes with energy, and not on its length. The second set of values has scattering in proportion to the density of states, which in doped crystals missed measurements by more, nearly always falling short, and sometimes had the wrong sign.", "Doping only moves the Fermi level in the static crystal's bands, which is crude at 10²¹ per cm³. Phonon drag and polarons are left out, and whether the crystal can be so doped or so heated isn't calculated."], "caution": "Some of these results are doubtful; see the notes after them.", "structure": {"cell": {"a": 5.672, "c": 11.203}, "sites": [["Zn", "4a", 0, 0, 0], ["Ge", "4b", 0, 0, 0.5], ["As", "8d", 0.2509, 0.25, 0.125]], "relaxed_in": "r²SCAN", "starting_structure": "a measured one from the Crystallography Open Database"}, "values": {"net_doping_per_cm3": [1e+18, 1e+19, 1e+20, 1e+21], "seebeck_coefficient_microvolt_per_K": {"300 K": [391, 220, 97, 38], "600 K": [529, 343, 177, 72], "900 K": [164, 410, 238, 103]}, "seebeck_coefficient_with_scattering_by_density_of_states_microvolt_per_K": {"300 K": [256, 107, 42, 17], "600 K": [264, 220, 90, 31], "900 K": [-332, 117, 135, 46]}, "seebeck_coefficient_by_axis_microvolt_per_K": {"a": {"300 K": [410, 228, 95, 40], "600 K": [533, 345, 177, 75], "900 K": [163, 412, 240, 104]}, "c": {"300 K": [364, 206, 99, 35], "600 K": [522, 338, 177, 68], "900 K": [165, 407, 236, 99]}}, "conductivity_over_relaxation_time_1e18_per_ohm_m_s": {"300 K": [0.085, 0.78, 6.8, 57], "600 K": [0.071, 0.7, 6.5, 57], "900 K": [0.12, 0.65, 6.2, 55]}, "conductivity_over_relaxation_time_by_axis_1e18_per_ohm_m_s": {"a": {"300 K": [0.076, 0.75, 6.7, 57], "600 K": [0.069, 0.68, 6.4, 57], "900 K": [0.12, 0.64, 6.1, 55]}, "c": {"300 K": [0.1, 0.85, 7.1, 58], "600 K": [0.076, 0.74, 6.8, 56], "900 K": [0.13, 0.68, 6.4, 55]}}, "undoped_seebeck_coefficient_microvolt_per_K": {"300 K": -671, "600 K": -337, "900 K": -232}, "undoped_seebeck_coefficient_with_scattering_by_density_of_states_microvolt_per_K": {"300 K": -889, "600 K": -436, "900 K": -294}, "undoped_seebeck_coefficient_by_axis_microvolt_per_K": {"a": {"300 K": -691, "600 K": -338, "900 K": -234}, "c": {"300 K": -636, "600 K": -333, "900 K": -227}}, "undoped_conductivity_over_relaxation_time_1e18_per_ohm_m_s": {"300 K": 2.4e-05, "600 K": 0.013, "900 K": 0.15}, "undoped_conductivity_over_relaxation_time_by_axis_1e18_per_ohm_m_s": {"a": {"300 K": 2.3e-05, "600 K": 0.013, "900 K": 0.14}, "c": {"300 K": 2.6e-05, "600 K": 0.014, "900 K": 0.15}}, "undoped_carriers_of_each_sign_per_cm3": {"300 K": 36000000000000.0, "600 K": 2.8e+16, "900 K": 4.9e+17}, "fermi_level_below_the_valence_band_top_eV": {"300 K": [-0.04, 0.03, 0.14, 0.41], "600 K": [-0.16, -0.04, 0.11, 0.39], "900 K": [-0.3, -0.13, 0.07, 0.38]}, "conductivity_mass_in_electron_masses": {"300 K": [0.33, 0.36, 0.41, 0.49], "600 K": [0.4, 0.4, 0.43, 0.5], "900 K": [0.43, 0.44, 0.45, 0.51]}, "seebeck_mass_in_electron_masses": {"300 K": [0.45, 0.53, 0.74, 1.3], "600 K": [0.69, 0.71, 0.85, 1.2], "900 K": [0.87, 0.88, 0.96, 1.2]}, "highest_power_factor_over_relaxation_time_1e10_W_per_m_K2_s": {"300 K": 8.4, "600 K": 30, "900 K": 58}, "doping_at_that_power_factor_per_cm3": {"300 K": 8e+20, "600 K": 8e+20, "900 K": 9e+20}, "seebeck_coefficient_at_that_power_factor_microvolt_per_K": {"300 K": 43, "600 K": 79, "900 K": 106}, "with_a_coefficient_of_at_least_100_microvolt_per_K": {"highest_power_factor_over_relaxation_time_1e10_W_per_m_K2_s": {"300 K": 6.3, "600 K": 29}, "doping_at_that_power_factor_per_cm3": {"300 K": 9e+19, "600 K": 5e+20}, "seebeck_coefficient_at_that_power_factor_microvolt_per_K": {"300 K": 101, "600 K": 100}}, "gap_of_these_bands_eV": 0.53}, "ground_state": {"method": "r²SCAN", "program": "dft", "energy_above_hull_meV_per_atom": 0, "magnetic_order": "none"}, "notes_on_the_results": {"notes": ["The undoped crystal's own electrons and holes change the coefficient by 10 μV/K or more up to 10¹⁹ per cm³ at 900 K, and the second set's often at heavier doping and lower temperature too. Those values hang on the gap, and on giving electrons and holes the same relaxation time. r²SCAN usually makes a gap too narrow. HSE06 gives these bands a gap of 0.96 eV.", "The bands have a gap of 0.53 eV, against a gap of 0.60 eV without spin–orbit coupling.", "Within 0.3 eV of their top, the valence bands have maxima at Γ (one valley) and at Γ (one valley, 0.06 eV lower).", "The highest power factor is sought among the dopings of 10¹⁷ to 10²¹ per cm³ that give the coefficient the carriers' own sign, and leave the Fermi level within 0.5 eV of the gap. At 300 and 600 K its coefficient is under 100 μV/K in size, so the carriers' own conduction of heat would leave a poor thermoelectric.", "The remaining notes are on the crystal's structure and ground state.", "Only estimates put some other structures of this formula higher, so one may still be lower. They rest partly on a stored DFT result in the DFT code's r²SCAN+rVV10, shifted by a fit to the scale of the DFT code's r²SCAN, and partly on a structure that a learned potential relaxed, and DFT didn't.", "At its size, the gap in r²SCAN is typically 20 to 40% too narrow, by our tests, and can be under half the real one."]}, "run_times": {"this_property": ["r²SCAN+SOC single point with band energies, 4 runs (8 atoms, 5×5×5 k-mesh): from 21 s (bands at 16 k-points) to 55 s (bands at 87 k-points) on 16 vCPUs, summing to 2.9 min.", "BoltzTraP2, band interpolation and Boltzmann transport (8 atoms, 14 bands, 182 irreducible k-points): 11 s on 4 vCPUs (AMD EPYC).", "BoltzTraP2, band interpolation and search for valleys (8 atoms, 14 bands, 182 irreducible k-points): 10 s on 4 vCPUs (AMD EPYC).", "Together these used 47 vCPU-minutes."]}}